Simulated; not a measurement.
{"material": "amorphous SiO₂/largely crystalline HfO₂ with an oxide layer of 75% Sc and 25% Ti", "family": "dipole layers between amorphous silica and largely crystalline hafnia", "design": {"dopant": "Ti", "codopant": "Sc", "share": 75}, "added_cations_1e14_per_cm2": {"Sc": 5.44, "Ti": 1.81}, "method": "Learned potentials made this structure. NEP89 quenched the two films, and PET-MAD relaxed them, and then, with every mass set to 25 u, melted the middle of the stack at 5000 K, held it at 3200 K for 4.5 ps, cooled it to 1400 K in 9 ps and then to 100 K, and relaxed it. r²SCAN at 500 eV (PAW, Γ point, dipole correction) then relaxed it for up to 12 steps, towards 0.12 eV/Å. Atoms tagged 0 stayed where the potentials put them, and those tagged 2 moved as one body. The undoped stacks' and crystalline oxides' values were calculated beforehand in the DFT code, with the same PAW files. A threshold shift is the vacuum step of a blank, which is the same stack with a layer of HfO₂, less this stack's.", "check_against_measurements": "This method missed its check: for six elements, differences between mean shifts were 0.32 V off, where 0.25 was allowed and predicting no change gives 0.44. That supports a large change's direction, and not its size. The other quantities are unchecked. Measured with Sc alone, in other stacks: −0.05 V for a whole film of its oxide, with fixed charge taken out (Adachi et al., ECS Transactions 11(4), 157, 2007). Measured with Ti alone, in other stacks: about +0.25 V for 1 nm of its oxide (Maeng et al., Applied Physics Letters 96, 082905, 2010).", "limits": "There is no silicon channel, gate metal or fixed charge, and the layer was put at the interface by hand. The potentials have no explicit long-range electrostatics. PET-MAD's energies favour large dipoles more than r²SCAN's do, so it probably exaggerates differences between layers. The slab's free faces can set its gap. The melt's height is fixed by an assumed volume for each oxide, which the added thickness mostly repeats.", "note": "This is one small glass. Its step scatters from glass to glass by 0.6 to 1.2 V, depending on the layer, so only the mean of many is a prediction. A state's shares are as the DFT code divides it among the atoms, and another division would give other shares.", "zero_of_the_shifts": "The blank only adds HfO₂ to HfO₂, which should shift nothing, yet its vacuum step lies 0.26 ± 0.05 V from that of the stack with no layer, for an unknown cause. So the zero of these shifts is unsure by about that much, and those from the blank were mostly more negative than the measured ones. This layer's mean shift is negative from the blank and positive from the stack with no layer, so the calculation doesn't show which way it moves a threshold.", "threshold_shift_of_all_cells_V": {"mean": -0.134, "standard_error": 0.06, "cells": 128, "mean_from_the_stack_with_no_layer": 0.131}, "r2SCAN": {"vacuum_step_hafnia_less_silica_eV": -1.036, "slab_gap_eV": 3.577, "highest_filled_state_shares": {"O": 0.95, "Si": 0.0, "Hf": 0.05, "Sc": 0.01, "Ti": 0.0}, "lowest_empty_state_shares": {"O": 0.2, "Si": 0.0, "Hf": 0.02, "Sc": 0.02, "Ti": 0.75}, "threshold_shift_V": -0.754, "largest_force_left_eV_per_angstrom": 0.088, "dopants": {"Sc": {"effective_coordination_number": 5.12, "oxygen_bond_angstrom": 2.067, "share_of_its_oxygens_on_Si": 0.28, "share_of_its_oxygens_on_Hf": 0.76}, "Ti": {"effective_coordination_number": 4.28, "oxygen_bond_angstrom": 1.884, "share_of_its_oxygens_on_Si": 0.22, "share_of_its_oxygens_on_Hf": 0.78}}, "Si_O_Si_bridges": 43, "oxygens_on_one_Si": 10, "O_O_bonds": 0}, "structure_from_the_learned_potentials": {"cell_angstrom": [10.5, 10.5, 29.0], "elements": "O O Si O Si O Si O O O O Si O Si O O Si O O O O O O Si O O O O Si O O O Si Si Si O O Si O O Si O Si O O Si Si O O Si O Si Si O Si Si O O O O O O O O O O O Si O O Si Si Hf O O Hf O Hf Hf O O O O O O Hf O Hf O O O O O Hf Hf O Hf Hf O O Hf Hf O O Hf Hf Hf O O Hf O Hf O O O O O O Hf Hf O O O Hf O Hf O O O O O O O O O O O O Hf O O O Hf Hf O O O Sc O Ti Sc O O Sc O O O Sc Sc Sc O Ti O O O", "tags": "111000110001001010101111110011110111101001001100010100001011100110110101222222112212222211212222122111211211212111222212121211211121111121121121111111111111111111111", "positions_angstrom": [[7.361, 3.052, 10.699], [3.397, 5.498, 10.078], [0.5, 6.126, 10.979], [10.055, 2.446, 9.148], [4.059, 4.326, 6.198], [10.076, 6.903, 7.989], [3.267, 6.328, 11.46], [7.793, 1.074, 15.87], [9.13, 8.247, 6.111], [6.52, 6.773, 7.953], [8.006, 0.011, 6.043], [4.401, 8.913, 10.667], [5.602, 4.932, 6.132], [1.937, 6.441, 5.89], [0.935, 7.426, 9.988], [5.473, 0.71, 6.78], [6.114, 5.673, 12.023], [7.048, 4.171, 8.185], [9.624, 6.486, 11.712], [9.766, 10.467, 7.896], [9.064, 0.392, 10.362], [5.558, 8.001, 10.044], [3.847, 9.83, 9.487], [2.826, 0.592, 9.527], [4.901, 3.383, 9.593], [9.0, 8.88, 12.263], [3.003, 5.303, 5.352], [2.064, 6.485, 7.515], [8.7, 1.992, 14.826], [6.525, 4.336, 12.833], [2.136, 3.276, 9.426], [4.559, 5.988, 12.384], [3.913, 1.186, 6.624], [8.391, 7.54, 11.593], [6.441, 3.937, 9.678], [4.92, 9.795, 11.888], [4.645, 6.224, 15.863], [9.46, 9.825, 6.406], [6.344, 5.385, 10.442], [7.665, 1.368, 8.237], [1.809, 9.397, 6.147], [8.083, 7.798, 10.005], [6.841, 5.403, 7.129], [6.835, 9.361, 8.156], [7.098, 6.932, 12.409], [0.638, 3.22, 10.051], [6.793, 7.977, 9.011], [0.389, 10.054, 5.622], [3.007, 0.001, 5.915], [5.47, 0.37, 12.915], [3.948, 2.685, 5.906], [3.492, 4.13, 9.22], [1.074, 7.456, 8.35], [0.328, 6.162, 5.585], [9.141, 1.09, 8.912], [9.542, 6.713, 6.463], [1.247, 0.111, 12.541], [3.537, 4.511, 7.678], [3.108, 1.361, 10.978], [5.769, 1.792, 12.232], [0.207, 4.78, 10.159], [3.166, 1.264, 8.07], [1.465, 8.93, 7.71], [0.785, 2.525, 11.51], [1.764, 5.979, 12.002], [2.218, 7.992, 5.385], [7.816, 8.982, 15.879], [6.976, 2.859, 12.293], [8.254, 5.712, 6.35], [1.31, 0.116, 9.738], [6.946, 0.243, 7.286], [1.97, 1.588, 12.15], [9.867, 8.822, 23.211], [2.864, 2.325, 21.642], [8.112, 4.729, 23.638], [8.116, 0.915, 22.122], [9.862, 2.327, 21.639], [4.614, 0.915, 22.126], [4.402, 4.697, 17.246], [7.756, 6.085, 19.989], [2.864, 7.573, 21.626], [1.115, 9.967, 23.643], [8.277, 8.852, 19.382], [8.118, 9.971, 23.643], [9.866, 5.046, 21.823], [6.366, 8.824, 23.215], [6.364, 10.3, 21.833], [1.117, 6.161, 22.106], [8.582, 6.349, 15.683], [8.106, 3.06, 19.693], [4.612, 9.97, 23.648], [1.073, 1.166, 20.008], [9.87, 7.573, 21.623], [2.866, 3.578, 23.224], [6.365, 3.582, 23.219], [8.113, 2.285, 23.595], [2.94, 2.623, 19.499], [9.864, 3.579, 23.221], [9.867, 10.3, 21.827], [8.93, 3.422, 15.505], [3.353, 1.835, 15.362], [8.605, 4.751, 16.928], [4.617, 2.283, 23.599], [10.104, 3.831, 17.888], [6.414, 7.818, 19.531], [1.115, 0.914, 22.121], [10.067, 2.571, 19.489], [10.132, 8.899, 17.523], [1.115, 7.525, 23.581], [10.052, 7.76, 19.429], [1.116, 4.723, 23.639], [2.991, 7.663, 19.484], [1.193, 8.894, 19.606], [1.68, 0.642, 15.817], [6.365, 5.046, 21.818], [8.118, 7.531, 23.577], [6.36, 2.326, 21.639], [2.867, 5.043, 21.825], [3.241, 7.718, 16.133], [8.116, 6.164, 22.104], [4.776, 6.381, 20.016], [4.617, 4.728, 23.639], [9.822, 0.864, 14.401], [2.865, 8.822, 23.214], [9.701, 0.941, 18.25], [4.428, 0.011, 18.39], [1.111, 2.28, 23.596], [4.446, 1.138, 20.011], [5.026, 8.719, 15.846], [6.75, 10.198, 13.644], [6.367, 7.576, 21.625], [1.172, 6.414, 19.942], [2.637, 3.819, 17.747], [2.71, 1.179, 18.136], [9.865, 6.369, 17.924], [1.215, 3.731, 19.857], [4.619, 7.53, 23.577], [2.952, 9.024, 17.743], [6.622, 4.289, 19.704], [2.865, 10.298, 21.83], [6.519, 7.136, 17.745], [6.712, 4.509, 17.628], [4.616, 6.162, 22.104], [8.357, 10.091, 17.596], [3.037, 6.377, 17.902], [6.428, 10.175, 17.982], [2.46, 8.835, 14.63], [1.193, 5.091, 18.327], [4.233, 3.54, 15.699], [1.187, 10.063, 14.463], [0.038, 9.861, 10.971], [4.666, 8.877, 19.641], [1.217, 6.828, 16.039], [6.465, 7.285, 15.892], [4.72, 1.036, 16.657], [4.541, 0.625, 14.213], [8.053, 2.303, 13.337], [8.638, 9.735, 14.118], [6.009, 10.434, 15.661], [1.133, 10.45, 18.269], [4.743, 3.718, 19.183], [10.095, 7.466, 16.175], [10.33, 8.79, 14.803], [2.525, 2.183, 13.52], [3.265, 7.92, 11.229]]}, "structure_after_r2SCAN": {"cell_angstrom": [10.5, 10.5, 29.0], "elements": "O O Si O Si O Si O O O O Si O Si O O Si O O O O O O Si O O O O Si O O O Si Si Si O O Si O O Si O Si O O Si Si O O Si O Si Si O Si Si O O O O O O O O O O O Si O O Si Si Hf O O Hf O Hf Hf O O O O O O Hf O Hf O O O O O Hf Hf O Hf Hf O O Hf Hf O O Hf Hf Hf O O Hf O Hf O O O O O O Hf Hf O O O Hf O Hf O O O O O O O O O O O O Hf O O O Hf Hf O O O Sc O Ti Sc O O Sc O O O Sc Sc Sc O Ti O O O", "tags": "111000110001001010101111110011110111101001001100010100001011100110110101222222112212222211212222122111211211212111222212121211211121111121121121111111111111111111111", "positions_angstrom": [[7.411, 3.101, 10.66], [3.364, 5.492, 10.066], [0.495, 6.096, 10.976], [10.055, 2.446, 9.148], [4.059, 4.326, 6.198], [10.076, 6.903, 7.989], [3.257, 6.336, 11.44], [8.061, 1.191, 15.807], [9.13, 8.247, 6.111], [6.52, 6.773, 7.953], [8.006, 0.011, 6.043], [4.416, 8.932, 10.677], [5.602, 4.932, 6.132], [1.937, 6.441, 5.89], [0.896, 7.436, 9.992], [5.473, 0.71, 6.78], [6.096, 5.675, 12.018], [7.048, 4.171, 8.185], [9.582, 6.362, 11.678], [9.766, 10.467, 7.896], [9.057, 0.357, 10.336], [5.579, 8.021, 10.061], [3.852, 9.83, 9.486], [2.829, 0.591, 9.517], [4.906, 3.386, 9.594], [9.082, 8.796, 12.139], [3.003, 5.303, 5.352], [2.064, 6.485, 7.515], [8.895, 2.097, 14.698], [6.526, 4.338, 12.805], [2.158, 3.232, 9.417], [4.541, 5.991, 12.367], [3.913, 1.186, 6.624], [8.399, 7.469, 11.551], [6.441, 3.957, 9.674], [4.925, 9.798, 11.91], [4.983, 6.271, 15.516], [9.46, 9.825, 6.406], [6.316, 5.404, 10.432], [7.665, 1.368, 8.237], [1.809, 9.397, 6.147], [8.097, 7.742, 9.966], [6.841, 5.403, 7.129], [6.835, 9.361, 8.156], [7.098, 6.929, 12.402], [0.665, 3.188, 10.056], [6.793, 7.977, 9.011], [0.389, 10.054, 5.622], [3.007, 0.001, 5.915], [5.575, 0.402, 12.859], [3.948, 2.685, 5.906], [3.492, 4.117, 9.22], [1.074, 7.456, 8.35], [0.328, 6.162, 5.585], [9.141, 1.09, 8.912], [9.542, 6.713, 6.463], [1.134, -0.035, 12.304], [3.537, 4.511, 7.678], [3.097, 1.317, 10.99], [5.813, 1.816, 12.128], [0.272, 4.764, 10.125], [3.166, 1.264, 8.07], [1.465, 8.93, 7.71], [0.842, 2.549, 11.545], [1.756, 6.004, 12.006], [2.218, 7.992, 5.385], [8.114, 9.102, 15.63], [7.015, 2.883, 12.245], [8.254, 5.712, 6.35], [1.3, 0.168, 9.645], [6.946, 0.243, 7.286], [1.902, 1.431, 12.111], [10.224, 8.997, 22.904], [3.22, 2.499, 21.335], [8.469, 4.903, 23.33], [8.472, 1.089, 21.815], [10.218, 2.502, 21.332], [4.971, 1.089, 21.818], [4.73, 4.753, 16.872], [8.091, 6.29, 19.677], [3.22, 7.747, 21.318], [1.472, 10.141, 23.336], [8.683, 8.997, 19.152], [8.475, 10.146, 23.336], [10.222, 5.22, 21.516], [6.722, 8.998, 22.908], [6.72, 10.474, 21.526], [1.473, 6.335, 21.798], [8.902, 6.445, 15.45], [8.475, 3.414, 19.321], [4.968, 10.145, 23.341], [1.491, 1.365, 19.664], [10.227, 7.748, 21.316], [3.222, 3.753, 22.916], [6.721, 3.756, 22.911], [8.47, 2.46, 23.287], [3.259, 2.763, 19.185], [10.22, 3.754, 22.914], [10.223, 10.474, 21.52], [9.155, 3.558, 15.294], [3.579, 1.793, 15.54], [8.92, 4.875, 16.73], [4.973, 2.458, 23.292], [10.504, 3.93, 17.536], [6.784, 8.061, 19.22], [1.472, 1.088, 21.814], [10.409, 2.761, 19.18], [10.441, 9.011, 17.233], [1.472, 7.699, 23.274], [10.427, 7.887, 19.138], [1.472, 4.897, 23.332], [3.364, 7.744, 19.185], [1.558, 9.032, 19.281], [1.752, 0.554, 15.885], [6.722, 5.221, 21.51], [8.474, 7.705, 23.269], [6.717, 2.5, 21.331], [3.224, 5.218, 21.518], [3.594, 7.8, 15.854], [8.472, 6.338, 21.796], [5.155, 6.501, 19.713], [4.973, 4.902, 23.332], [10.022, 1.009, 14.239], [3.221, 8.996, 22.906], [9.985, 1.054, 18.08], [4.79, 0.086, 18.214], [1.467, 2.454, 23.288], [4.777, 1.315, 19.726], [5.358, 8.761, 15.55], [6.956, 10.291, 13.459], [6.724, 7.75, 21.317], [1.551, 6.556, 19.63], [2.931, 3.87, 17.38], [3.119, 1.315, 17.734], [10.202, 6.473, 17.662], [1.565, 3.911, 19.549], [4.975, 7.704, 23.269], [3.377, 9.088, 17.473], [6.89, 4.541, 19.385], [3.222, 10.472, 21.522], [6.798, 7.26, 17.48], [6.967, 4.66, 17.291], [4.972, 6.336, 21.797], [8.702, 10.187, 17.364], [3.423, 6.435, 17.595], [6.755, 10.063, 17.861], [2.767, 8.992, 14.432], [1.552, 5.229, 17.979], [4.462, 3.513, 15.375], [1.48, 10.21, 14.312], [0.038, 9.717, 10.766], [4.968, 9.009, 19.501], [1.55, 6.913, 15.792], [6.802, 7.342, 15.613], [5.22, 1.184, 16.561], [4.751, 0.696, 14.214], [8.12, 2.348, 13.261], [8.908, 9.85, 13.873], [6.335, 10.483, 15.473], [1.446, 10.586, 17.948], [5.023, 3.886, 18.872], [10.425, 7.568, 15.886], [10.602, 8.886, 14.533], [2.389, 1.612, 13.642], [3.268, 7.925, 11.193]]}, "run_times": ["melt and quench of 2 cells with the learned potential PET-MAD, 64 runs (165 atoms): 2,443 to 5,454 s each on 4 vCPUs (AMD EPYC, Intel Xeon).", "r²SCAN relaxation, 128 runs (165 atoms): 82 to 1,142 s each on 16 vCPUs (AMD EPYC, Intel Xeon).", "HSE06 single point, 4 runs (165 atoms): 401 to 666 s each on 16 vCPUs (AMD EPYC)."]}